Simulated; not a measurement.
{"title": "CF₄ breaking its C–F bond, on bare WC(0001), ending in W", "sort": "an etchant's dissociation", "process": "chemical etching, by neutral molecules or atoms in a vacuum, with no ions, light or solvent", "equation": "the surface + CF₄(g) → CF₃ (on 3 W) + F (on 1 W)", "notation": "A star marks an atom that is bound to the rest of the solid, a dot a dangling bond, and (g) one molecule or atom in the gas.", "surface": "bare WC(0001), ending in W.", "molecules": ["CF₄, carbon tetrafluoride"], "series": [{"series": "A molecule breaks one of its bonds on a bare surface (the surface: bare WC(0001), ending in W)", "what_changes": "the etchant", "here": "CF₄"}, {"series": "A molecule breaks one of its bonds on a bare surface (the etchant: CF₄)", "what_changes": "the surface and its site", "here": "bare WC(0001), ending in W"}], "method": {"slab": "The slab was cut from the bulk crystal, with 7 atomic layers, and W outermost on both sides. The lowest 3 are held at the bulk's places. For this record DFT relaxed all but the 36 held atoms of the slab's 84 (W₄₈C₃₆), in a periodic cell of 10.07 by 10.07 Å at 120° (0.88 nm²) that is 27.5 Å high.", "dft": "Plane-wave PAW DFT, with a cutoff of 570 eV (around which the plane waves fade out), a 3×3 mesh of k-points centred on Γ, Gaussian smearing of 0.2 eV and a dipole correction. Each gas is one molecule in a box, at the same cutoff. Structures were converged on r²SCAN+rVV10's own forces, to 0.03 eV/Å unless a doubt says otherwise, by our optimiser, in which a learned potential only chooses the next point. Each energy is then a single point with a search for lower electronic states, magnetic ones included. The values in rev-vdW-DF2 and RPBE are such single points on r²SCAN+rVV10's structures, and not those methods' own minima or saddles. RPBE has no dispersion term, so can put a state that dispersion binds, as it does a large adsorbed molecule, far too high.", "search": "Paths were searched with the potential PET-MAD (PET-MAD-S 1.6, learned from r²SCAN without spin), with D3(BJ) added. From 2 choices of reacting atoms it relaxed 112 poses with the bonds half made, tried to climb from 16 of them to saddles, and drove the bonds from 10 other starts, and found 25 paths, repeats included. The choices were of these sorts: with only F drawn to W; with F drawn to W and C to W. 5 of the lowest paths were then tried in DFT. The record gives one that runs downhill from the gas if there is one, and otherwise the lowest, preferring those without side reactions. Each saddle has a negative curvature in DFT, and was followed down on both sides. A lower path, or another reaction altogether, may exist. Any barrier between the gas and the path's start wasn't searched for in DFT. Beside those counts, a second search from 34 new starts, with another learned potential, offered DFT no further path. The lowest product was sought from poses of the whole gas, and then by 402 relaxations in another learned potential, with the fragments set down at random sites or as in like cases' products. DFT relaxed 4 of the forms that those searches gave. The times that are listed leave out those searches' runs on the potentials.", "zero_point_terms": "They are harmonic, from the vibrations of 9 atoms at and around the reacting bonds, with all the others held.", "warnings": "The optimiser's points go through the program's interface for dynamics, which can warn of a trajectory's energy whenever the search jumps to an unrelated structure. A real change of electronic state at a given structure shows against its single point, and is then listed as a doubt."}, "known_errors": ["This sort of step hasn't been checked against measurements. Where 17 saddles from the same search were set against experiments, mostly for small molecules on silicon and metals, r²SCAN+rVV10's energy from the gas was off by 0.38 eV on average (70% of their mean size), and too low in 16. In a related check of 14 measured bonds of H, O, Cl and I atoms to metals, r²SCAN+rVV10 overbound by a mean 12% (28% in the four with a halogen), where RPBE erred by 5%.", "In a random 44 steps with a whole barrier, a harder search from another seed moved that by a mean 0.04 eV (3%), and lowered no highest saddle by over 0.05 eV, but in two it found only a barrier 0.3 or 0.5 eV (5 or 48%) higher. Of eight with a partial or stray path, it lowered one by 1.05 eV (75% of those barriers' mean). Of 11 with no barrier, it gave a saddle in one. ", "Energies are electronic ones, extrapolated to no smearing, with no zero-point, thermal or entropy terms and no spin–orbit coupling. They hold for this slab and coverage, and the slab's size wasn't varied for this case."], "reacting_bonds": {"mechanism_searched": "One C–F bond parts. The halves were drawn towards open atoms of the surface, but are free to end anywhere, or to part further.", "site_and_mechanism": "with only F drawn to W", "bonds_to_break": ["F86–C85"], "pairs_that_the_search_drew_together": ["W73–F86"]}, "outcome": "One saddle was found on the path. The lowest product found with no other bond of the gas parted is CF₃ (on 3 W) + F (on 3 W).", "values": [{"quantity": "barrier", "definition": "The energy of the saddle less that of the path's start.", "eV": {"r²SCAN+rVV10": 1.45, "rev-vdW-DF2": 1.23, "RPBE": 1.41}, "agreement": "The slab's 2 methods with dispersion span 0.22 eV, or 15% of r²SCAN+rVV10's value.", "zero_point_term_to_add_eV": {"r²SCAN+rVV10": -0.09}}, {"quantity": "saddle's energy from the gas", "definition": "The energy of the saddle less that of the reactants apart. It's negative where the saddle lies below the gas's level.", "eV": {"r²SCAN+rVV10": 1.22, "rev-vdW-DF2": 1.09, "RPBE": 1.57}, "agreement": "The slab's 2 methods with dispersion agree on the sign, and span 0.13 eV, or 11% of r²SCAN+rVV10's value. RPBE, without dispersion, has the same sign as r²SCAN+rVV10.", "zero_point_term_to_add_eV": {"r²SCAN+rVV10": -0.08}}, {"quantity": "reverse barrier", "definition": "The energy of the saddle less that of the path's end.", "eV": {"r²SCAN+rVV10": 2.57, "rev-vdW-DF2": 2.41, "RPBE": 1.87}, "agreement": "The slab's 2 methods with dispersion span 0.16 eV, or 6% of r²SCAN+rVV10's value.", "zero_point_term_to_add_eV": {"r²SCAN+rVV10": 0.0}}, {"quantity": "largest rise", "definition": "Each method's own largest rise from one state to a later one, between the reactants and the products, among the states that it calculated. In r²SCAN+rVV10 it's from the path's start to the saddle.", "eV": {"r²SCAN+rVV10": 1.45, "rev-vdW-DF2": 1.23, "RPBE": 1.57}, "agreement": "The slab's 2 methods with dispersion span 0.22 eV, or 15% of r²SCAN+rVV10's value.", "zero_point_term_to_add_eV": {"r²SCAN+rVV10": -0.09}}, {"quantity": "adsorption energy", "definition": "The energy of the path's start less that of the reactants apart. It's negative where the gas binds, before it reacts. Only places near the reacting sites were searched.", "eV": {"r²SCAN+rVV10": -0.23, "rev-vdW-DF2": -0.14, "RPBE": 0.17}, "agreement": "The slab's 2 methods with dispersion agree on the sign, and span 0.09 eV, or 39% of r²SCAN+rVV10's value. RPBE, without dispersion, has the opposite sign to r²SCAN+rVV10.", "zero_point_term_to_add_eV": {"r²SCAN+rVV10": 0.01}}, {"quantity": "reaction energy", "definition": "The energy of the path's end less that of the reactants apart. It's negative where the step releases energy. The product is the minimum in which this path ends, and may not be the lowest.", "eV": {"r²SCAN+rVV10": -1.35, "rev-vdW-DF2": -1.32, "RPBE": -0.29}, "agreement": "The slab's 2 methods with dispersion agree on the sign, and span 0.03 eV, or 2% of r²SCAN+rVV10's value. RPBE, without dispersion, has the same sign as r²SCAN+rVV10.", "zero_point_term_to_add_eV": {"r²SCAN+rVV10": -0.08}}, {"quantity": "reaction energy to the lowest product found", "definition": "The energy of the same bond's splitting, to the lowest product of a separate search over sites and conformers, which a learned potential proposed and DFT relaxed. No path to that product was calculated. This case's series take this value. In it C85 is bonded to F89, F88, F87 and W74; F86 is bonded to W84, W82 and W73.", "eV": {"r²SCAN+rVV10": -1.95, "rev-vdW-DF2": -1.71, "RPBE": -0.57}, "agreement": "The slab's 2 methods with dispersion agree on the sign, and span 0.24 eV, or 12% of r²SCAN+rVV10's value. RPBE, without dispersion, has the same sign as r²SCAN+rVV10."}], "rate_constants": {"about": "log₁₀ of rates in s⁻¹ over one saddle at one site, by harmonic transition-state theory. Each takes its method's energies, and r²SCAN+rVV10's quantum vibrations of the atoms that the zero-point terms cover, with those under 50 cm⁻¹ raised to that. The spread is that of the methods with dispersion. It isn't the whole error, since tunnelling, other paths, anharmonic motion and the other atoms' entropy are left out. None is given where a barrier is too low for the theory, or from a molecule that the method binds by under 3kT. They haven't been checked against measurements, and aren't rates of growth or etching.", "tables": [{"of": "From the gas over the saddle. It's for a free site and an ideal gas at 1 Torr, and holds while adsorbed molecules mostly desorb again. None is given where they would mostly fill the site.", "rates": [{"celsius": 25, "log10_per_second": {"r²SCAN+rVV10": -17.0, "rev-vdW-DF2": -14.8, "RPBE": -23.0}, "spread_in_decades": 2.2}, {"celsius": 250, "log10_per_second": {"r²SCAN+rVV10": -8.0, "rev-vdW-DF2": -6.8, "RPBE": -11.4}, "spread_in_decades": 1.2}, {"celsius": 600, "log10_per_second": {"r²SCAN+rVV10": -3.0, "rev-vdW-DF2": -2.2, "RPBE": -5.0}, "spread_in_decades": 0.8}]}, {"of": "From the path's start over the saddle. The molecule can desorb instead, so this doesn't rank gases by how readily they react.", "rates": [{"celsius": 25, "log10_per_second": {"r²SCAN+rVV10": -10.5, "rev-vdW-DF2": -6.7, "RPBE": null}, "spread_in_decades": 3.8}, {"celsius": 250, "log10_per_second": {"r²SCAN+rVV10": -0.3, "rev-vdW-DF2": null, "RPBE": null}}]}, {"of": "Backwards from the path's end over the saddle.", "rates": [{"celsius": 25, "log10_per_second": {"r²SCAN+rVV10": -29.2, "rev-vdW-DF2": -26.6, "RPBE": -17.3}, "spread_in_decades": 2.6}, {"celsius": 250, "log10_per_second": {"r²SCAN+rVV10": -10.3, "rev-vdW-DF2": -8.8, "RPBE": -3.5}, "spread_in_decades": 1.5}, {"celsius": 600, "log10_per_second": {"r²SCAN+rVV10": -0.3, "rev-vdW-DF2": 0.6, "RPBE": 3.8}, "spread_in_decades": 0.9}]}]}, "states": {"about": "All of these are r²SCAN+rVV10's, unless a key names another method. An atom's number is its place in the cell, and a bonded neighbour is any atom within about 1.3 times the sum of the covalent radii, which at a saddle can be a mere contact. Energies count from the surface before the step, with any arriving gas far away. An imaginary wavenumber is from DFT's curvature along a direction that the optimiser's model gave, so its size is a lower limit. Stiff vibrations are the harmonic ones above 1300 cm⁻¹, of the atoms around the reacting bonds alone. Atoms' moments are Hirshfeld's. Where a molecule has no bound empty level, its LUMO is a state of its box. A d band's centre is taken from 10 eV below the Fermi level to 5 eV above. The dipole is the whole cell's, and is positive where its positive end is on top.", "in_order": [{"state": "the surface before the step", "is": "a minimum", "bonded_neighbours_Å": {"W73": "C71 2.16, C61 2.16, C70 2.16"}, "bader_charges_e": {"W73": 0.72}, "work_function_eV": 5.17, "d_band_centres_from_the_fermi_level_eV": {"W73": -0.37}, "dipole_e_Å": -0.01}, {"state": "the arriving gas", "is": "a molecule of CF₄", "lengths_Å": {"F86–C85": 1.32}, "bonded_neighbours_Å": {"C85": "F87 1.32, F86 1.32, F89 1.32, F88 1.32", "F86": "C85 1.32"}, "bader_charges_e": {"C85": 2.66, "F86": -0.66}, "homo_lumo_gap_eV": {"r²SCAN+rVV10": 10.81}}, {"state": "the path's start", "is": "a minimum", "energy_eV": -0.23, "lengths_Å": {"F86–C85": 1.33, "W73–F86": 3.38}, "bonded_neighbours_Å": {"W73": "C71 2.16, C70 2.16, C61 2.16", "C85": "F88 1.32, F87 1.33, F89 1.33, F86 1.33", "F86": "C85 1.33"}, "bader_charges_e": {"W73": 0.75, "C85": 2.65, "F86": -0.68, "sum over the atoms from the gas": -0.06}, "work_function_eV": 4.98, "dipole_e_Å": 0.08}, {"state": "the saddle", "is": "a saddle", "energy_eV": 1.22, "lengths_Å": {"F86–C85": 2.02, "W73–F86": 2.02}, "imaginary_wavenumber_per_cm": 306, "stiff_vibrations_per_cm": [1310], "bonded_neighbours_Å": {"W73": "F86 2.02, C61 2.20, C70 2.20, C71 2.20", "C85": "F88 1.30, F87 1.31, F89 1.31", "F86": "W73 2.02"}, "bader_charges_e": {"W73": 1.08, "C85": 2.21, "F86": -0.67, "sum over the atoms from the gas": -0.47}, "moments_muB": {"cell": 0.17, "W73": -0.02, "C85": 0.37, "F86": -0.01}, "work_function_eV": 4.78, "dipole_e_Å": 0.18}, {"state": "the path's end", "is": "a minimum", "energy_eV": -1.35, "lengths_Å": {"F86–C85": 3.06, "W73–F86": 1.9}, "bonded_neighbours_Å": {"W73": "F86 1.90, C71 2.21, C70 2.23, C61 2.24", "C85": "F88 1.31, F87 1.45, F89 1.46, W84 2.26", "F86": "W73 1.90"}, "bader_charges_e": {"W73": 1.19, "C85": 1.27, "F86": -0.68, "sum over the atoms from the gas": -1.38}, "work_function_eV": 5.24, "dipole_e_Å": -0.05, "other_bonds_since_the_reactants": "W75–F89, W76–F87 and W84–C85 formed"}]}, "structures": {"about": "Positions in Å of the reacting groups and the atoms that hold them, with the vacuum along +z. The minima and saddles are r²SCAN+rVV10's. The slab is periodic in its plane, so two bonded atoms may be printed a cell apart.", "the path's start": "C61 -0.84 4.36 13.10; C70 -3.36 2.91 13.10; C71 -3.36 5.81 13.10; W73 -2.52 4.36 14.46; W75 0.00 0.00 14.46; W76 0.00 2.91 14.46; W84 -2.52 1.45 14.46; C85 -1.69 2.90 18.26; F86 -2.31 3.98 17.81; F87 -0.43 2.91 17.82; F88 -1.69 2.91 19.58; F89 -2.31 1.82 17.82", "the saddle": "C61 -0.85 4.36 13.11; C70 -3.35 2.92 13.11; C71 -3.35 5.80 13.12; W73 -2.51 4.35 14.55; W75 0.00 0.00 14.46; W76 0.01 2.91 14.45; W84 -2.53 1.45 14.45; C85 -1.97 3.41 18.01; F86 -2.66 4.62 16.55; F87 -0.68 3.34 17.85; F88 -2.32 4.00 19.12; F89 -2.56 2.26 17.84", "the path's end": "C61 -0.85 4.36 13.12; C70 -3.35 2.93 13.11; C71 -3.35 5.80 13.09; W73 -2.54 4.38 14.59; W75 0.03 -0.07 14.50; W76 0.06 2.97 14.49; W84 -2.57 1.44 14.49; C85 -1.44 1.48 16.45; F86 -2.45 4.37 16.50; F87 -0.47 2.55 16.62; F88 -2.14 1.52 17.56; F89 -0.52 0.38 16.66"}, "run_times": ["search for the step's paths with the learned potential PET-MAD and D3(BJ) (89 atoms): 2,834 s on 16 vCPUs (AMD EPYC).", "starts for a second search with the learned potential PET-MAD and D3(BJ) (89 atoms): 374 s on 8 vCPUs (AMD EPYC).", "searches for saddles and their ends with a learned potential, and not DFT (89 atoms): 175 s on one shared H100.", "r²SCAN+rVV10 relaxation, with the learned potential PET-MAD choosing the steps, 8 runs (84 to 89 atoms): 102 to 391 s each on 16 vCPUs (AMD EPYC, AMD EPYC 9755, Intel Xeon 6975P-C).", "r²SCAN+rVV10 single point, with a search for lower electronic states, 14 runs (84 to 89 atoms): 477 to 1,713 s each on 16 vCPUs (AMD EPYC, AMD EPYC 9755, Intel Xeon, Intel Xeon Platinum 8488C).", "r²SCAN+rVV10 relaxation of a molecule in the DFT code, with the learned potential PET-MAD choosing the steps (5 atoms): 15 s on 8 vCPUs (AMD EPYC).", "r²SCAN+rVV10 single point of a molecule in the DFT code, with a search for lower electronic states (5 atoms): 16 s on 8 vCPUs (AMD EPYC).", "r²SCAN+rVV10 search for saddles and their ends in the DFT code, with the learned potential PET-MAD choosing the steps, 2 runs (89 atoms): 5,229 to 12,219 s each on 16 vCPUs (AMD EPYC, Intel Xeon).", "rev-vdW-DF2 single point, with a search for lower electronic states, 2 runs (84 to 89 atoms): 323 to 480 s each on 16 vCPUs (Intel Xeon, Intel Xeon 6975P-C).", "RPBE single point, with a search for lower electronic states, 2 runs (84 to 89 atoms): 349 to 475 s each on 16 vCPUs (AMD EPYC 9755, Intel Xeon).", "rev-vdW-DF2 single point of a molecule in the DFT code, with a search for lower electronic states (5 atoms): 10 s on 8 vCPUs (AMD EPYC).", "RPBE single point of a molecule in the DFT code, with a search for lower electronic states (5 atoms): 5 s on 8 vCPUs (AMD EPYC).", "rev-vdW-DF2 single points on 3 structures in the DFT code, with a search for lower electronic states (89 atoms): 1,334 s on 16 vCPUs (AMD EPYC 9755).", "RPBE single points on 3 structures in the DFT code, with a search for lower electronic states (89 atoms): 1,215 s on 16 vCPUs (AMD EPYC 9755).", "r²SCAN+rVV10 force constants by finite differences in the DFT code, 4 runs (84 to 89 atoms): 1,641 to 3,907 s each on 16 vCPUs (AMD EPYC 9755, Intel Xeon, Intel Xeon 6975P-C).", "r²SCAN+rVV10 force constants by finite differences in the DFT code (5 atoms): 65 s on 8 vCPUs (AMD EPYC)."]}